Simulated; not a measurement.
{"formula": "Sc3HfAl8", "space_group": "P3m1", "property": "electric field gradients and quadrupole couplings", "method": {"name": "r²SCAN", "program": "dft", "known_error": "In our tests on 74 crystals, 83 quadrupole couplings of various elements lay typically 10% from the measured ones, and within 25% four times in five, though small ones can be far off."}, "notes": ["The gradients are for atoms at rest. Vzz is the tensor's principal value of largest size. A coupling is the size of eQVzz/h, for the isotope's tabulated quadrupole moment Q (Stone, IAEA, INDC(NDS)-0833, 2021). A site's number counts its element's sites in the structure's order.", "Spin–orbit coupling is left out, which can move the gradients at and beside Hf. In our tests it moved some heavy elements' by next to nothing, and Bi's in Bi₂Se₃ by over half."], "caution": "Some of these results are doubtful; see the notes after them.", "structure": {"cell": {"a": 5.299, "c": 8.738}, "sites": [["Sc", "1a", 0, 0, 0], ["Sc", "1a", 0, 0, 0.3672], ["Sc", "1b", "1/3", "2/3", 0.5028], ["Hf", "1b", "1/3", "2/3", 0.8677], ["Al", "1c", "2/3", "1/3", 0.4346], ["Al", "1c", "2/3", "1/3", 0.9345], ["Al", "3d", 0.4957, 0.5043, 0.1819], ["Al", "3d", 0.8372, 0.1628, 0.6874]], "relaxed_in": "r²SCAN", "starting_structure": "a calculated one from the Alexandria database"}, "values": {"sites": {"Sc1": {"Vzz_1e21_V_per_m2": 0.17, "asymmetry": 0.0, "isotope": "45Sc", "quadrupole_coupling_size_MHz": 0.924, "highest_NQR_line_MHz": 0.198}, "Sc2": {"Vzz_1e21_V_per_m2": -0.54, "asymmetry": 0.0, "isotope": "45Sc", "quadrupole_coupling_size_MHz": 2.89, "highest_NQR_line_MHz": 0.62}, "Sc3": {"Vzz_1e21_V_per_m2": -1.27, "asymmetry": 0.0, "isotope": "45Sc", "quadrupole_coupling_size_MHz": 6.77, "highest_NQR_line_MHz": 1.45}, "Hf": {"Vzz_1e21_V_per_m2": -2.11, "asymmetry": 0.0, "isotope": "177Hf", "quadrupole_coupling_size_MHz": 172, "highest_NQR_line_MHz": 36.9}, "Al1": {"Vzz_1e21_V_per_m2": 1.49, "asymmetry": 0.0, "Vzz_axis": "along c", "isotope": "27Al", "quadrupole_coupling_size_MHz": 5.27, "highest_NQR_line_MHz": 1.58}, "Al2": {"Vzz_1e21_V_per_m2": 1.22, "asymmetry": 0.0, "Vzz_axis": "along c", "isotope": "27Al", "quadrupole_coupling_size_MHz": 4.31, "highest_NQR_line_MHz": 1.29}, "Al3": {"Vzz_1e21_V_per_m2": 0.44, "asymmetry": 0.96, "Vzz_axis": "at 31° to its shortest bond (to Al)", "isotope": "27Al", "quadrupole_coupling_size_MHz": 1.54, "highest_NQR_line_MHz": 0.411}, "Al4": {"Vzz_1e21_V_per_m2": -0.51, "asymmetry": 0.77, "Vzz_axis": "at right angles to c", "isotope": "27Al", "quadrupole_coupling_size_MHz": 1.79, "highest_NQR_line_MHz": 0.493}}}, "ground_state": {"method": "r²SCAN", "program": "dft", "energy_above_hull_meV_per_atom": 12, "magnetic_order": "none"}, "notes_on_the_results": {"notes": ["By Löwdin's projections, Al1's p orbital along the axis of Vzz holds 0.65 electrons, and the two across it 0.88 each on average; Al2's p orbital along the axis of Vzz holds 0.65 electrons, and the two across it 0.85 each on average; Al4's p orbital along the axis of Vzz holds 0.87 electrons, and the two across it 0.78 each on average. These counts move charge from anions to cations, so they compare only between sites with like neighbours, and to about 0.03 electron. In our tests such counts followed large changes of a gradient, but not always those of about 10%.", "At Sc1, Sc2, Sc3 and Hf, a coarser mesh of k-points may change the gradient by up to a quarter, or by 0.04 × 10²¹ V/m² where it is small.", "Where the asymmetry is near 1, Vzz's sign and axis say little.", "The remaining notes are on the crystal's structure and ground state.", "Another structure of this formula, one from Alexandria in space group R3m, lies 9 meV per atom below the crystal."]}, "run_times": {"this_property": ["r²SCAN single point with electric field gradients (12 atoms, 1,125 k-points): 23 s on 16 vCPUs (Intel Xeon).", "r²SCAN single point with electric field gradients (12 atoms, 450 k-points): 33 s on 4 vCPUs (Intel Xeon).", "r²SCAN single point (12 atoms, 450 k-points): 40 s on 4 vCPUs (Intel Xeon).", "Together these used 11 vCPU-minutes."]}}